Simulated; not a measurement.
{"title": "In(CH₃)₃(g) → In(CH₃)₂* + CH₃*, at neighbouring atoms of two dimers in one row (bare Si and bare Si) on otherwise H-covered Si(001)-2×1", "sort": "dissociative adsorption", "process": "epitaxy on Si from the vapour, or its doping, pretreatment or contamination", "equation": "In(CH₃)₃(g) → In(CH₃)₂* + CH₃*", "surface": "H-covered Si(001)-2×1: rows of dimers, eight to a cell. Each dangling bond bears H, except at the reacting site. The site is neighbouring atoms of two dimers in one row (Si and Si), which are bare. What it costs to uncover a site isn't counted. In the equation, * marks a group on the surface.", "molecules": ["trimethylindium"], "series": [{"series": "dissociative adsorption, as the reaction changes (crystal: Si; face: (001)-2×1; cover of the other sites: H; at neighbouring atoms of two dimers in one row (bare Si and bare Si))", "what_changes": "the reaction", "here": "In(CH₃)₃(g) → In(CH₃)₂* + CH₃*"}, {"series": "dissociative adsorption, as the site changes (reaction: In(CH₃)₃(g) → In(CH₃)₂* + CH₃*; crystal: Si; face: (001)-2×1; cover of the other sites: H)", "what_changes": "the site", "here": "at neighbouring atoms of two dimers in one row (bare Si and bare Si)"}], "method": {"slab": "The slab has 7 atomic layers, and was built at the bulk's r²SCAN+rVV10 lattice constants. Its lowest two layers are held, as is the underside's ending of H. The top's reconstruction and cover were chosen, and weren't tested against others. For this record DFT relaxed all but the 64 held atoms of the slab's 158 (Si₁₁₂H₄₆), in a periodic cell of 15.37 by 15.37 Å at 90° (2.36 nm²) that is 27.5 Å high.", "dft": "Plane-wave PAW DFT in our DFT code, with a cutoff of 510 eV (around which the plane waves fade out), the single k-point (0.25, 0.25), Gaussian smearing of 0.02 eV and a dipole correction. Each gas is one molecule in a box, at the same cutoff. Structures were converged on r²SCAN+rVV10's own forces, to 0.03 eV/Å unless a doubt says otherwise, by our optimiser, in which a learned potential only chooses the next point. Each energy is then a single point with a search for lower electronic states, magnetic ones included. The values in HSE06-D3(BJ), rev-vdW-DF2, RPBE and ωB97M-V are such single points on r²SCAN+rVV10's structures, and not those methods' own minima or saddles. RPBE has no dispersion term, so can put a state that dispersion binds, as it does a large adsorbed molecule, far too high.", "search": "Paths were searched with the potential PET-MAD (PET-MAD-S 1.6, learned from r²SCAN without spin), with D3(BJ) added. From 2 choices of reacting atoms it relaxed 101 poses with the bonds half made, tried to climb from 8 of them to saddles, and drove the bonds from 10 other starts, and found 11 paths, repeats included. One of the lowest paths was then tried in DFT. A lower path, or another reaction altogether, may exist. Any barrier between the gas and the path's start wasn't searched for in DFT."}, "known_errors": ["This sort of step missed our check against measurements. Against 3 measured activation energies of hydrides' and HCl's sticking on Si(001) and Ge(001), with zero-point terms added and the lowest of our mechanisms for each, r²SCAN+rVV10 was off by 0.33 eV on average (98% of their mean size), and too low in each. On the same structures the error was 0.26 eV (77%) in HSE06-D3(BJ), 0.21 eV (62%) in rev-vdW-DF2, 0.19 eV (57%) in RPBE. An apparent activation energy of sticking is only a rough measure of the saddle's energy from the gas.", "In 94 random steps of this kind, a second search with two to four times the tries found a path more than 0.1 eV lower, or one with no barrier, in 6, where barriers averaged 1.0 eV. Six slower ones hadn't ended, and neither search can find a mechanism that wasn't among its routes.", "On our structures, mostly of non-metals, VASP's single points repeated 133 of r²SCAN+rVV10's barriers to 0.008 eV on average (1% of their mean size), and 159 reaction energies to 0.012 eV (1%). A finer k-mesh moved such values by under 0.01 eV on average (under 1%), and by 0.17 eV at most.", "Energies are electronic ones, extrapolated to no smearing, with no zero-point, thermal or entropy terms and no spin–orbit coupling. They hold for this slab and coverage, and the slab's size wasn't varied for this case."], "doubts": ["Some of these results are doubtful; see the notes after them."], "reacting_bonds": {"site_and_mechanism": "In(CH₃)₂ goes to a surface Si atom and CH₃ to the other", "bonds_to_form": ["In159–Si15", "C160–Si11"], "bonds_to_break": ["In159–C160"]}, "outcome": "No barrier was found along this path. DFT followed it downhill to the reacted state. It starts 0.24 eV below the reactants apart, with the gas's nearest atom 2.9 Å from one of the surface's. That took a rough scan of the bonds' lengths out of a shallow minimum, which rose by no more than 0.06 eV.", "values": [{"quantity": "barrier from the path's start to its end", "definition": "No saddle was found, in r²SCAN+rVV10. The other methods didn't test that.", "eV": {"r²SCAN+rVV10": 0.0}}, {"quantity": "reaction energy", "definition": "The energy of the path's end less that of the reactants apart. It's negative where the step releases energy. The product is the minimum in which this path ends, and may not be the lowest.", "eV": {"r²SCAN+rVV10": -3.26, "HSE06-D3(BJ)": -3.43, "rev-vdW-DF2": -3.2, "RPBE": -2.48, "ωB97M-V": -3.6}, "agreement": "The slab's 4 methods with dispersion agree on the sign, and span 0.40 eV, or 12% of r²SCAN+rVV10's value. RPBE, without dispersion, has the same sign as r²SCAN+rVV10."}], "states": {"about": "All of these are r²SCAN+rVV10's, unless a key names another method. An atom's number is its place in the cell, and a bonded neighbour is any atom within about 1.3 times the sum of the covalent radii, which at a saddle can be a mere contact. Energies count from the surface before the step, with any arriving gas far away. Stiff vibrations are the harmonic ones above 1300 cm⁻¹, of the atoms around the reacting bonds alone. Bader's charges are left out where their basins were doubtful, and on a slab with covalent bonds between like atoms, where their signs can mislead. Löwdin's are on another scale, and are too positive by the electrons that their orbitals miss, as their mean shows. Atoms' moments are Hirshfeld's. A slab's gap and edges are those of the whole thin slab at its k-points, surface states and underside included, so they aren't the material's own. Those points omit Γ, so they can overstate even the slab's gap, and serve only to compare states. Where a molecule has no bound empty level, its LUMO is a state of its box. The dipole is the whole cell's, and is positive where its positive end is on top.", "in_order": [{"state": "the surface before the step", "is": "a minimum", "bonded_neighbours_Å": {"Si11": "Si27 2.34, Si23 2.34, Si12 2.40", "Si15": "Si31 2.34, Si27 2.34, Si16 2.40"}, "loewdin_charges_e": {"Si11": 0.03, "Si15": 0.02, "mean of all atoms": 0.04}, "moments_muB": {"cell": 0.0, "Si15": -0.57, "Si11": 0.57}, "gap_eV": {"r²SCAN+rVV10": 1.24, "HSE06-D3(BJ)": 1.55}, "band_edges_from_the_vacuum_eV": {"r²SCAN+rVV10": {"highest_filled": -5.13, "lowest_empty": -3.89}, "HSE06-D3(BJ)": {"highest_filled": -5.3, "lowest_empty": -3.74}}, "dipole_e_Å": 0.19}, {"state": "the arriving gas", "is": "a molecule of InC₃H₉", "lengths_Å": {"In159–C160": 2.17}, "stiff_vibrations_per_cm": [1450, 1454, 3031, 3106, 3128], "bonded_neighbours_Å": {"In159": "C168 2.17, C164 2.17, C160 2.17", "C160": "H162 1.09, H163 1.09, H161 1.09, In159 2.17"}, "loewdin_charges_e": {"In159": 1.01, "C160": -0.81, "mean of all atoms": 0.03}, "homo_lumo_gap_eV": {"r²SCAN+rVV10": 4.76, "HSE06-D3(BJ)": 5.4}}, {"state": "the path's start", "is": "no minimum, but the point from which DFT's free relaxation began, as the potential's search placed it", "energy_eV": -0.24, "lengths_Å": {"In159–Si15": 4.59, "C160–Si11": 4.0, "In159–C160": 2.17}}, {"state": "the path's end", "is": "a minimum", "energy_eV": -3.26, "lengths_Å": {"In159–Si15": 2.59, "C160–Si11": 1.89, "In159–C160": 3.6}, "stiff_vibrations_per_cm": [1446, 1454, 3002, 3081, 3096], "bonded_neighbours_Å": {"Si11": "C160 1.89, Si27 2.36, Si23 2.36, Si12 2.41", "Si15": "Si31 2.36, Si27 2.37, Si16 2.41, In159 2.59", "In159": "C164 2.16, C168 2.17, Si15 2.59", "C160": "H161 1.09, H162 1.09, H163 1.09, Si11 1.89"}, "loewdin_charges_e": {"Si11": 0.35, "Si15": -0.11, "In159": 0.76, "C160": -0.71, "mean of all atoms": 0.04}, "gap_eV": {"r²SCAN+rVV10": 1.97, "HSE06-D3(BJ)": 2.42}, "dipole_e_Å": 0.46}]}, "structures": {"about": "Positions in Å of the reacting groups and the atoms that hold them, with the vacuum along +z. The slab is periodic in its plane, so two bonded atoms may be printed a cell apart. The minima and saddles are r²SCAN+rVV10's.", "the path's start": "Si11 8.42 7.68 14.94; Si12 10.82 7.68 14.99; Si15 8.42 11.54 14.96; Si16 10.82 11.54 15.00; Si23 7.79 5.76 13.76; Si27 7.77 9.61 13.80; Si31 7.79 13.46 13.77; In159 8.71 11.32 19.54; C160 8.65 9.38 18.55; H161 8.74 8.60 19.31; H162 7.71 9.23 18.02; H163 9.48 9.27 17.85; C164 6.90 12.18 20.37; H165 6.71 11.71 21.35; H166 7.01 13.25 20.53; H167 6.03 12.00 19.74; C168 10.59 12.33 19.88; H169 10.75 13.10 19.12; H170 10.58 12.83 20.85; H171 11.44 11.64 19.84", "the path's end": "Si11 8.38 7.70 15.01; Si12 10.80 7.69 14.98; Si15 8.39 11.53 15.04; Si16 10.80 11.53 14.97; Si23 7.80 5.78 13.77; Si27 7.81 9.62 13.76; Si31 7.80 13.44 13.78; In159 7.75 11.23 17.53; C160 7.68 7.71 16.77; H161 7.79 6.73 17.24; H162 6.62 7.97 16.76; H163 8.22 8.43 17.40; C164 5.78 11.53 18.39; H165 5.15 10.69 18.12; H166 5.86 11.59 19.47; H167 5.32 12.44 18.00; C168 9.40 10.61 18.80; H169 9.96 11.50 19.10; H170 9.04 10.10 19.69; H171 10.09 9.95 18.25"}, "notes_on_the_results": {"doubts": ["Off the path, the search met a minimum at -1.47 eV in r²SCAN+rVV10, in which bonds have already changed (In159–C160 parted). So there may be an easier way, and no value counts from it."]}, "run_times": ["relaxations with the learned potential PET-MAD and D3(BJ) (158 atoms): 51 s on 8 vCPUs (AMD EPYC).", "r²SCAN+rVV10 relaxation in our DFT code, with the learned potential PET-MAD choosing the steps, 7 runs (158 to 171 atoms): 43 to 703 s each on 16 vCPUs (AMD EPYC, Intel Xeon).", "r²SCAN+rVV10 single point in our DFT code, with a search for lower electronic states, 9 runs (158 to 171 atoms): 182 to 609 s each on 16 vCPUs (AMD EPYC, Intel Xeon).", "search for the step's paths with the learned potential PET-MAD and D3(BJ) (171 atoms): 2,298 s on 16 vCPUs (AMD EPYC).", "r²SCAN+rVV10 relaxation of a molecule in our DFT code, with the learned potential PET-MAD choosing the steps (13 atoms): 17 s on 8 vCPUs (AMD EPYC).", "r²SCAN+rVV10 single point of a molecule in our DFT code, with a search for lower electronic states (13 atoms): 26 s on 8 vCPUs (AMD EPYC).", "r²SCAN+rVV10 search for saddles and their ends in our DFT code, with the learned potential PET-MAD choosing the steps (171 atoms): 3,809 s on 16 vCPUs (Intel Xeon).", "rev-vdW-DF2 single point of a molecule in our DFT code, with a search for lower electronic states (13 atoms): 21 s on 8 vCPUs (AMD EPYC).", "RPBE single point of a molecule in our DFT code, with a search for lower electronic states (13 atoms): 12 s on 8 vCPUs (AMD EPYC).", "HSE06-D3(BJ) single point of a molecule in our DFT code, with a search for lower electronic states (13 atoms): 28 s on 8 vCPUs (AMD EPYC).", "ωB97M-V single point of a molecule in our DFT code, with a search for lower electronic states (13 atoms): 71 s on 8 vCPUs (AMD EPYC).", "rev-vdW-DF2 single point in our DFT code, with a search for lower electronic states (158 atoms): 150 s on 16 vCPUs (AMD EPYC).", "RPBE single point in our DFT code, with a search for lower electronic states (158 atoms): 111 s on 16 vCPUs (AMD EPYC).", "HSE06-D3(BJ) single point in our DFT code, with a search for lower electronic states (158 atoms): 21 s on one H200.", "ωB97M-V single point in our DFT code, with a search for lower electronic states (158 atoms): 83 s on one H200.", "rev-vdW-DF2 single points on 2 structures in our DFT code, with a search for lower electronic states (171 atoms): 204 s on 16 vCPUs (Intel Xeon).", "RPBE single points on 2 structures in our DFT code, with a search for lower electronic states (171 atoms): 598 s on 16 vCPUs (Intel Xeon).", "HSE06-D3(BJ) single points on 2 structures in our DFT code, with a search for lower electronic states (171 atoms): 47 s on one H100.", "ωB97M-V single points on 2 structures in our DFT code, with a search for lower electronic states (171 atoms): 163 s on one H100.", "r²SCAN+rVV10 force constants by finite differences in our DFT code, 3 runs (158 to 171 atoms): 1,707 to 2,820 s each on 16 vCPUs (AMD EPYC, Intel Xeon).", "r²SCAN+rVV10 force constants by finite differences in our DFT code (13 atoms): 245 s on 8 vCPUs (AMD EPYC)."]}